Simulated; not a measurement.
{"material": "amorphous Si₄O₅N₂", "defect": "interstitial Cl", "method": "These results are calculated by density functional theory, in the hybrid HSE06 unless a key names another functional. The film is modelled by 6 periodic cells, with no surface, which were chosen from 32 for a low energy, a wide gap and few dangling bonds. First learned NEP potentials quenched them from the melt at about 4 K/ps and a chosen density, with springs against gas molecules, and the learned PET-MAD-S 1.6 annealed those. r²SCAN then aged each by keeping whichever of over 100 local disturbances lowered it, and r²SCAN+rVV10 relaxed it to zero stress. Plain r²SCAN then relaxed its atoms once more. Each site is a random hollow of a cell. The film only relaxes about the defect, and isn't melted or annealed with it, so an impurity that was there during growth may be bonded otherwise. The search can move the defect by a bond or more, and to another place at each charge. Our plane-wave PAW DFT code relaxed each charge at fixed volume and spin, first in r²SCAN (500 eV) from distorted starts and from the neighbouring charges' structures, and then in HSE06 (450 eV) from the best of those, at the k-point (¼, ¼, ¼), with Γ too for the band edges. Spin–orbit coupling and zero-point motion are left out. Charged cells have Kumagai and Oba's correction, and vertical levels that of Gake et al., both in our own code, with the film's dielectric constants from perturbation theory in r²SCAN, at Γ in one to three of its cells.", "known_error": "In our tests, mostly on vacancies, H and main-group guests in oxides and nitrides, a site's thermodynamic level in HSE06 moved by 0.05 eV in VASP at the same structures (root mean square), by 0.2 in a cell four times as large, and by 0.2 with 60% more starts, which moved a mean of six sites by 0.1. Most hardly moved, and a few by 1 eV or more. Those starts moved HSE06's vertical levels by 0.4 eV, and formation energies in both HSE06 and r²SCAN by 0.2, apart from two sites in Si₃N₄. Where we compared them, HSE06's gaps of such cells lay from about 1.5 eV under measured ones (SiO₂ and AlN) to about 1 over (Nb₂O₅), so whether a level near an edge is in a real film's gap isn't settled.", "check_against_measurements": "We found no measured level of an identified defect in an amorphous nitride. In HSE06, eleven vertical levels in amorphous oxides were 0.9 eV from measured absorption, photoemission and detrapping energies (root mean square), which misses our bar of 0.6, though an absorption also has the attraction that these leave out. The error in a change was 1.2 eV, against 2.1 for predicting none. HSE06's thermodynamic levels in two silicate glasses failed against redox potentials in melts: under 80% of pairs were in order, and changes were worse than predicting none. A melt compensates each charge and these cells don't, and the errors follow the defect's charge, by about 1 eV for each unit.", "warnings": ["Some of these results are doubtful; see the notes after them."], "definitions": "A level is the Fermi level at which two relaxed charges are equal in energy, whatever barrier lies between them. A vertical level keeps the atoms of its first charge, and has no attraction between electron and hole. Each method's edges are its own highest filled and lowest empty levels of the same cell with nothing added. They can be tail states, and they and the film's own traps can lie on the miscoordinated atoms that a fast quench leaves. U is the level at which a charge gains an electron less that at which it loses one. It is given only at sites where every carrier is on or beside the defect, so its mean needn't be the difference of the mean levels. A carrier counts as spread if under about half of it lies in a sphere of 15 atoms' volume. So small a cell can't hold a shallow, hydrogen-like state. A state with no unpaired electron is spin-restricted. Each method has its own state of each charge, which is the lowest that it found, except that one with a spread carrier has to be 0.7 eV lower to count, and one with a carrier trapped elsewhere 0.5 eV. Charges that weren't tried can be lower, as the film itself can trap further carriers. A bond is any contact within 0.45 Å of the covalent radii's sum that no third atom bridges at over 80°. Formation energies have the Fermi level at the method's own valence edge, and exchange atoms with Cl₂ molecules. They leave out what the glass itself gained, where undoing the defect shows a gain. An atom's spin or share is that in its Voronoi cell.", "charges_tried": ["+1", "0", "−1"], "site": "2 of 6", "place_angstrom": [2.46, 8.74, 9.66], "the_host_cells_atoms_by_number_of_bonds_in_r2scan": {"N": {"3": 20}, "O": {"2": 50}, "Si": {"4": 40}}, "structure_before_relaxing_made_from_the_r2scan_host": {"lattice_angstrom": [[11.634, -0.256, 0.171], [-0.246, 10.845, -0.217], [0.17, -0.221, 11.274]], "positions_angstrom": {"N1": [8.32, 10.47, 7.7], "N2": [6.98, 2.44, 10.48], "N3": [9.08, 9.71, 2.35], "N4": [3.96, 1.21, 9.97], "N5": [8.33, 8.08, 0.65], "N6": [2.62, 1.89, 1.25], "N7": [1.81, 10.09, 5.14], "N8": [1.41, 1.36, 3.61], "N9": [5.89, -0.08, 9.21], "N10": [10.74, 10.32, 4.77], "N11": [5.42, 3.19, 5.36], "N12": [10.48, 3.26, 8.0], "N13": [1.07, 9.55, 2.85], "N14": [8.21, -0.28, 4.99], "N15": [11.22, 9.08, 0.45], "N16": [10.86, 7.43, 2.22], "N17": [5.6, 4.95, 9.58], "N18": [10.18, 1.37, 3.58], "N19": [5.34, 3.08, 8.09], "N20": [-0.11, 7.8, 4.72], "O21": [5.24, 10.31, 4.9], "O22": [11.15, 0.43, 7.83], "O23": [4.52, 2.61, 2.85], "O24": [7.87, 3.74, 8.15], "O25": [1.38, 0.36, 10.49], "O26": [5.9, 7.86, 4.61], "O27": [11.75, 2.07, 5.91], "O28": [9.12, 4.36, 5.88], "O29": [1.71, 5.86, 5.17], "O30": [5.25, 1.02, 0.85], "O31": [6.88, 5.55, 5.53], "O32": [10.81, 0.75, 0.96], "O33": [8.95, 2.41, 1.3], "O34": [11.31, 6.09, 7.1], "O35": [4.63, 5.37, 6.89], "O36": [10.32, 8.5, 7.99], "O37": [0.43, 4.8, 9.52], "O38": [9.09, 1.88, 6.39], "O39": [10.16, 10.27, 9.82], "O40": [7.41, 8.49, 9.22], "O41": [11.44, 5.17, 3.67], "O42": [3.54, 6.33, 0.11], "O43": [1.93, 2.99, 10.53], "O44": [6.6, 1.35, 3.65], "O45": [4.68, 5.6, 4.21], "O46": [3.8, 8.44, 5.98], "O47": [1.3, 2.67, 8.06], "O48": [5.39, 4.92, 1.01], "O49": [9.62, 3.59, 10.44], "O50": [6.78, 3.88, 3.09], "O51": [9.83, 5.87, 9.06], "O52": [6.67, 6.44, 2.63], "O53": [2.02, 3.88, 3.31], "O54": [6.73, 1.18, 6.71], "O55": [2.93, 9.96, 7.92], "O56": [6.09, 7.11, 11.06], "O57": [4.26, 7.54, 2.4], "O58": [2.06, 6.27, 2.49], "O59": [3.76, 0.11, 2.95], "O60": [8.78, 6.82, 6.79], "O61": [7.9, 4.72, 0.89], "O62": [6.95, 9.66, 11.48], "O63": [6.14, 9.01, 7.02], "O64": [4.24, 1.04, 7.07], "O65": [9.13, 6.36, 4.19], "O66": [6.45, 9.67, 2.68], "O67": [0.09, 3.08, 1.82], "O68": [2.95, 4.62, 8.71], "O69": [2.01, 8.18, 0.84], "O70": [1.51, 8.06, 6.86], "Si71": [2.51, 9.27, 6.49], "Si72": [5.29, 8.89, 5.67], "Si73": [1.54, 2.6, 2.43], "Si74": [11.56, 1.11, 4.63], "Si75": [6.72, -0.16, 4.16], "Si76": [0.34, 9.4, 4.43], "Si77": [10.49, 4.37, 9.31], "Si78": [3.0, 7.06, 1.46], "Si79": [7.26, 8.17, 10.78], "Si80": [9.61, -0.23, 3.99], "Si81": [10.37, 1.9, 1.97], "Si82": [0.77, 6.97, 5.93], "Si83": [4.51, 4.57, 8.3], "Si84": [0.61, 8.67, 1.5], "Si85": [8.27, 3.31, 0.14], "Si86": [5.83, 2.75, 3.75], "Si87": [5.39, 4.93, 5.53], "Si88": [6.72, 4.99, 1.93], "Si89": [8.46, 5.8, 5.57], "Si90": [2.5, 1.51, 10.84], "Si91": [2.34, -0.09, 3.72], "Si92": [1.65, 3.8, 9.18], "Si93": [5.25, 5.72, 11.05], "Si94": [8.2, 0.55, 6.51], "Si95": [1.43, 5.33, 3.64], "Si96": [11.58, -0.48, 11.16], "Si97": [4.25, 0.28, 8.54], "Si98": [6.59, 3.53, 9.15], "Si99": [11.54, 2.0, 7.51], "Si100": [5.68, 1.1, 10.53], "Si101": [7.59, 9.44, 1.58], "Si102": [9.94, 10.1, 8.23], "Si103": [10.06, 6.89, 7.78], "Si104": [6.86, 9.72, 8.29], "Si105": [9.06, 3.33, 7.1], "Si106": [5.33, 6.9, 3.45], "Si107": [5.42, 2.12, 6.72], "Si108": [4.08, 1.36, 1.93], "Si109": [10.67, 6.61, 3.7], "Si110": [9.84, 8.48, 1.32], "Cl111": [2.46, 8.74, 9.66]}}, "gap_in_hse06_ev": 5.33, "gap_in_r2scan_ev": 4.35, "levels": [{"charges": "+1/0", "above_valence_edge_in_hse06_ev": 0.87, "below_conduction_edge_in_hse06_ev": 4.46, "above_valence_edge_in_r2scan_ev": 0.02}, {"charges": "0/−1", "above_valence_edge_in_hse06_ev": 1.23, "below_conduction_edge_in_hse06_ev": 4.1, "above_valence_edge_in_r2scan_ev": 0.64}], "vertical_levels": [{"from_charge": "+1", "to_charge": "0", "above_valence_edge_in_hse06_ev": 3.99, "below_conduction_edge_in_hse06_ev": 1.33}, {"from_charge": "0", "to_charge": "−1", "above_valence_edge_in_hse06_ev": 3.14, "below_conduction_edge_in_hse06_ev": 2.19}], "u_by_charge_in_hse06_ev": {"0": 0.36}, "states_in_hse06": [{"charge": "+1", "unpaired_electrons": 0, "carriers": "on or beside the defect", "lowest_of_the_charges_tried_at_fermi_levels": "below 0.87 eV", "formation_energy_in_hse06_ev": 0.41, "formation_energy_in_r2scan_ev": 0.88, "correction_included_in_hse06_ev": 0.48, "bonds_of_the_added_Cl": "N at 1.79 Å", "new_bonds_between_anions": ["N9–Cl111 at 1.79 Å"], "other_minima": [{"uncorrected_energy_over_this_in_hse06_ev": 0.09, "unpaired_electrons": 0}, {"uncorrected_energy_over_this_in_hse06_ev": 0.86, "unpaired_electrons": 2, "carriers": "some trapped elsewhere in the film"}], "unpaired_electrons_tried_in_either_method": [0, 2], "starts": {"HSE06": 3, "r²SCAN": 28}, "largest_force_ev_per_angstrom": 0.009, "relaxed_positions_of_atoms_that_moved_over_0.15_angstrom": {"N9": [5.77, -0.27, 9.28], "O46": [3.82, 8.59, 6.21], "O54": [6.71, 1.1, 6.85], "O55": [2.65, 10.19, 7.9], "Si97": [4.03, 0.42, 8.48], "Si104": [6.96, 9.59, 8.25], "Cl111": [4.63, 9.26, 9.87]}}, {"charge": "0", "unpaired_electrons": 1, "carriers": "on or beside the defect", "lowest_of_the_charges_tried_at_fermi_levels": "above 0.87 eV and below 1.23 eV", "formation_energy_in_hse06_ev": 1.28, "formation_energy_in_r2scan_ev": 0.9, "bonds_of_the_added_Cl": "Si at 2.14 Å", "atoms_with_most_spin": [{"atom": "N9", "spin": 0.75, "from_the_added_atom_angstrom": 2.6, "bonds": "Si at 1.72, Si at 1.73 Å"}, {"atom": "Cl111", "spin": 0.17}], "other_minima": [{"uncorrected_energy_over_this_in_hse06_ev": 0.06, "unpaired_electrons": 1}], "unpaired_electrons_tried_in_either_method": [1], "starts": {"HSE06": 2, "r²SCAN": 27}, "largest_force_ev_per_angstrom": 0.031, "relaxed_positions_of_atoms_that_moved_over_0.15_angstrom": {"N7": [1.77, 10.07, 4.98], "N9": [6.38, 0.08, 9.43], "O25": [1.46, 0.31, 10.61], "O26": [5.58, 7.84, 4.78], "O46": [3.78, 8.85, 6.39], "O52": [6.57, 6.45, 2.76], "O55": [2.19, 10.44, 7.78], "O63": [6.27, 9.1, 7.05], "O64": [4.35, 0.87, 7.2], "O66": [6.45, 9.56, 2.79], "Si71": [2.3, 9.46, 6.46], "Si72": [5.24, 9.01, 5.82], "Si97": [3.83, 0.18, 8.6], "Si104": [7.04, 9.73, 8.34], "Si106": [5.21, 6.86, 3.55], "Cl111": [4.22, 9.2, 9.29]}}, {"charge": "−1", "unpaired_electrons": 0, "lowest_of_the_charges_tried_at_fermi_levels": "above 1.23 eV", "formation_energy_in_hse06_ev": 2.51, "formation_energy_in_r2scan_ev": 1.54, "correction_included_in_hse06_ev": 0.21, "bonds_of_the_added_Cl": "Si at 2.28 Å", "unpaired_electrons_tried_in_either_method": [0], "starts": {"HSE06": 1, "r²SCAN": 15}, "largest_force_ev_per_angstrom": 0.018, "relaxed_positions_of_atoms_that_moved_over_0.15_angstrom": {"N19": [5.34, 3.25, 8.05], "O42": [3.53, 6.21, 0.27], "O68": [2.98, 4.44, 8.67], "Si83": [4.51, 4.9, 8.34], "Cl111": [4.01, 7.07, 8.84]}}], "notes_on_the_results": {"warnings": ["HSE06 often shares a hole between two O in silica, as at five of our six sites of Al there, where spin resonance finds it on one."]}}